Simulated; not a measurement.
{"formula": "K3Bi3NpSe8", "space_group": "R-3m", "property": "a calculation that gave no result", "of": {"calculation": "an absorption spectrum", "settings": {"gap": "HSE06", "wavelength": 589, "thickness": 500}}, "method": {"name": "an absorption spectrum, for the crystal as relaxed in r²SCAN+rVV10", "program": "dft"}, "notes": ["The remaining notes are on the crystal's structure and ground state.", "A partly filled 5f shell has several states in r²SCAN, and a calculation can end in one that is up to 0.1 eV per atom above the lowest, with another gap and another ranking of the magnetic orders.", "The ground state's moments on neptunium are the spins alone, without the orbital moments that spin–orbit coupling brings. The real moments on neptunium, and their order, may be quite different, or they may vanish.", "The ground state leaves out spin–orbit coupling, which may narrow its gap.", "With moments on an open 5f shell, the gap in r²SCAN+rVV10 was typically one to two thirds of HSE06's in our tests, both without spin–orbit coupling, which may narrow them.", "r²SCAN+rVV10 can choose the wrong magnetic order, or give one to a crystal that really has none."], "caution": "The crystal's structure or ground state is in some doubt; see the notes after the results.", "structure": {"cell": {"a": 8.43, "c": 23.171}, "sites": [["K", "9d", 0.5, 0, 0.5], ["Bi", "9e", 0.5, 0, 0], ["Np", "3a", 0, 0, 0], ["Se", "6c", 0, 0, 0.2615], ["Se", "18h", 0.1611, 0.8389, 0.0689]], "relaxed_in": "r²SCAN+rVV10", "starting_structure": "a calculated one from the Alexandria database"}, "ground_state": {"method": "r²SCAN+rVV10", "program": "dft", "energy_above_hull_meV_per_atom": 10, "magnetic_order": "antiferromagnetic", "kind_of_order_is_decided_in_this_method": false}, "notes_on_the_results": {"notes": ["The electrons settled in another state when the spectrum was calculated.", "The remaining notes are on the crystal's structure and ground state.", "The magnetic order is undecided, since the orders that were compared may have ended in different structures or states."]}, "run_times": {"this_calculation": ["r²SCAN+rVV10 single point with independent-particle optics (30 atoms, 64 k-points, 1 k-point for the optics, 72 empty bands, spin-polarised): 10 min on 32 vCPUs (Intel Xeon)."]}}